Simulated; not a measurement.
{"material": "amorphous Ge₂₁S₆₁Te₁₈", "nominal_atomic_percent": {"Ge": 21.0, "S": 61.0, "Te": 18.0}, "how_its_cells_were_made": "A learned potential (a NEP) cooled 6 melts of about 100 atoms (starting temperature 1200 K) at 0.7 K/ps, under 0.3 GPa, and another, PET-MAD, annealed them. VASP, in r²SCAN+rVV10 without spin, then relaxed each glass's atoms and volume at 0 K. The melts were cooled under a load, which was chosen to bring six trial glasses near their measured densities. So fast a quench leaves more disorder than a real glass has, and the composition may really crystallise or unmix.", "cell": "Number 6 of 6. One cell's values scatter about the glass's.", "atoms_in_the_cell": {"Ge": 21, "S": 61, "Te": 18}, "structure": {"method": "A learned potential's quench, last relaxed in r²SCAN+rVV10 by our DFT code.", "cubic_cell_side_angstrom": 14.493, "positions_angstrom": {"Ge": [[4.04, 3.73, 12.19], [2.18, 4.39, 6.8], [11.45, 6.51, 14.17], [8.75, 7.39, 1.68], [9.17, 1.19, 6.07], [7.9, 2.61, 3.41], [5.86, 2.61, 0.33], [9.98, 14.45, 8.6], [0.63, 3.71, 12.43], [2.06, 2.26, 3.88], [7.05, 4.27, 10.56], [8.35, 13.09, 13.32], [12.42, 10.05, 7.76], [10.51, 12.58, 11.41], [12.3, 10.89, 4.17], [8.92, 4.09, 0.53], [4.1, 4.76, 9.0], [11.85, 7.68, 2.95], [13.94, 12.33, 9.96], [0.04, 8.65, 5.4], [5.73, 13.53, 0.13]], "S": [[11.76, 13.02, 3.66], [9.91, 3.26, 5.61], [5.86, 2.85, 2.55], [7.95, 0.58, 4.32], [9.94, 8.1, 14.43], [9.08, 3.44, 10.53], [0.4, 5.16, 10.75], [2.89, 2.98, 8.41], [11.29, 9.35, 9.47], [1.08, 10.79, 10.28], [2.04, 2.41, 1.63], [9.53, 12.44, 9.42], [13.28, 2.48, 12.69], [2.31, 13.49, 4.89], [2.33, 2.3, 12.12], [14.49, 1.89, 4.63], [9.81, 0.0, 12.4], [12.87, 7.22, 4.88], [2.06, 12.37, 13.16], [4.51, 0.9, 14.43], [3.23, 6.21, 7.55], [8.23, 7.72, 8.05], [9.75, 2.9, 2.2], [8.05, 4.02, 5.14], [7.3, 6.31, 11.55], [9.46, 11.21, 12.85], [7.4, 9.06, 2.16], [7.81, 13.58, 0.94], [4.55, 12.08, 1.33], [6.29, 4.73, 8.5], [11.41, 1.05, 9.94], [14.44, 4.66, 6.87], [6.81, 9.76, 10.77], [2.9, 13.46, 7.05], [9.64, 4.31, 8.75], [13.1, 12.2, 7.92], [3.41, 0.41, 4.01], [3.65, 5.6, 11.03], [5.64, 2.61, 11.16], [9.89, 6.76, 3.47], [3.05, 4.07, 4.78], [7.79, 2.64, 13.74], [2.05, 7.76, 4.95], [14.27, 8.75, 7.58], [10.62, 4.51, 13.66], [13.99, 0.09, 1.16], [0.5, 14.33, 10.07], [10.79, 14.25, 6.53], [7.47, 5.69, 1.04], [0.39, 3.6, 1.21], [12.59, 11.9, 11.71], [11.68, 9.8, 2.32], [4.6, 4.37, 14.23], [8.13, 1.14, 8.06], [6.27, 13.0, 12.51], [6.59, 12.74, 7.1], [12.88, 6.47, 1.39], [0.97, 4.97, 14.3], [12.48, 7.26, 12.34], [11.11, 10.2, 5.93], [0.01, 10.64, 4.4]], "Te": [[12.49, 5.35, 10.82], [5.68, 11.11, 5.72], [13.82, 4.26, 4.59], [12.53, 2.59, 8.47], [11.91, 13.24, 1.29], [1.63, 7.03, 2.69], [4.4, 7.9, 14.3], [2.4, 9.21, 1.25], [4.69, 10.79, 10.0], [1.05, 10.15, 12.6], [14.22, 0.32, 13.28], [6.6, 9.43, 14.39], [2.28, 12.9, 0.98], [4.29, 9.55, 7.67], [4.89, 0.11, 7.35], [6.44, 7.63, 9.68], [0.16, 0.83, 7.91], [10.34, 6.9, 8.99]]}}, "density": {"method": "The volume that VASP's r²SCAN+rVV10 gave after the learned potential's quench.", "known_error": "It was about 4% under the measured density in 32 chalcogenide glasses and films.", "g_per_cm3": 3.15}, "thermal_conductivity": {"method": "Calculated by the harmonic theory of Allen and Feldman, in r²SCAN+rVV10 without spin, by our plane-wave PAW DFT code. That relaxed the cell's atoms again at its volume, to 0.003 eV/Å, and found its force constants by perturbation theory, at 300 eV and Γ. They were interpolated to 4×4×4 wavevectors, with the long-ranged forces of the Born charges. A mode's diffusivity sums its couplings to the others by the heat flux, and we gave that sum's delta function a Gaussian's standard deviation of 0.52 meV, which is four spacings of the lower half of the modes. The modes have Bose–Einstein statistics, and the structure is frozen at every temperature. Anharmonicity, the long free paths of sound waves, any electrons' heat and a film's interfaces are left out.", "known_error": "It usually reads low, and it failed its check on changes. For about 35 chalcogenide glasses and films at room temperature, it gave a median of about 0.75 of the measured value, and 0.6 to 1.15 for eight in ten. Most bulk selenides read about 0.7, as did Ge₂Sb₂Te₅, the best-measured film, while one laboratory's films and two Te-rich glasses mostly read high. It followed the changes among bulk Ge–Ga–Se glasses, but among like tellurides it did worse than assuming none. Other temperatures are unchecked, and many such glasses soften or crystallise below 600 K.", "at_300_k_w_per_m_k": 0.145, "along_x_y_and_z_at_300_k_w_per_m_k": [0.143, 0.124, 0.169], "by_temperature_w_per_m_k": {"100 K": 0.12, "150 K": 0.133, "200 K": 0.139, "250 K": 0.143, "300 K": 0.145, "400 K": 0.148, "500 K": 0.149, "600 K": 0.15}}, "dielectric_response": {"method": "Perturbation theory in r²SCAN+rVV10 by our DFT code, on one shifted k-point, with the ions' part from the harmonic modes at Γ. One soft mode can dominate that part in a cell.", "known_error": "These weren't checked against measurements, and defect levels in a quenched cell's gap can inflate them. In 99 chalcogenide cells the electronic constant was a median 6% above that of a method in VASP, and the static one 9%.", "electronic_dielectric_constant": 5.47, "static_dielectric_constant": 7.81, "mean_born_charges_e": {"Ge": 2.67, "S": -1.19, "Te": 0.91}}, "run_times": ["r²SCAN+rVV10 relaxation, perturbation theory with a field and Allen–Feldman sums in our DFT code (100 atoms): 787 s on 16 vCPUs (AMD EPYC)."]}